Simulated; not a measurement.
{"series": "Bi on Sb in InSb", "what_changes": "the dopant's concentration, and with it the shape of its ordered array", "about": "These values are gathered from the members' own records, and the series may have further members that aren't given here. A pair of members is compared in the methods that have both. The methods disagree on it if two put it in opposite orders, each by more than any stated margin, and it's otherwise too close to tell if one is within that margin. Signs are counted likewise. A percentage is null where the mean size is within the margin. Agreement between methods doesn't show that they're right.", "quantities": [{"quantity": "free electrons for each dopant, with holes negative", "methods_and_checks": ["Plane-wave PAW calculations in VASP 6.6.1 (our patched build) of ordered supercells with the undoped lattice, on r²SCAN's structures (with rVV10 in a layered host), with no spin–orbit coupling. Our own script unfolds their bands onto the host's."], "members": [{"member": "1.56% of the Sb sites (2.3×10²⁰ cm⁻³)", "r²SCAN": 0.0, "TASK": 0.0, "LAK": 0.0}, {"member": "3.12% of the Sb sites (4.5×10²⁰ cm⁻³)", "HSE06": 0.0, "r²SCAN": 0.0, "TASK": 0.0, "LAK": 0.0}, {"member": "6.25% of the Sb sites (9.0×10²⁰ cm⁻³)", "HSE06": 0.0, "r²SCAN": 0.0, "TASK": 0.0, "LAK": 0.0}], "agreement": {"margin": 0.15, "all methods": {"on_each_member's_sign": {"agree": 0, "disagree": 0, "too_close_to_tell": 3}, "on_each_pair's_order": {"agree": 0, "disagree": 0, "too_close_to_tell": 3}}, "TASK against r²SCAN": {"on_each_member's_sign": {"agree": 0, "disagree": 0, "too_close_to_tell": 3}, "on_each_pair's_order": {"agree": 0, "disagree": 0, "too_close_to_tell": 3}, "mean_difference": 0.0, "mean_absolute_difference_as_percent_of_the_mean_size": null, "mean_absolute_difference_in_changes_between_members_as_percent_of_their_mean_size": null}, "LAK against r²SCAN": {"on_each_member's_sign": {"agree": 0, "disagree": 0, "too_close_to_tell": 3}, "on_each_pair's_order": {"agree": 0, "disagree": 0, "too_close_to_tell": 3}, "mean_difference": 0.0, "mean_absolute_difference_as_percent_of_the_mean_size": null, "mean_absolute_difference_in_changes_between_members_as_percent_of_their_mean_size": null}, "HSE06 against r²SCAN": {"on_each_member's_sign": {"agree": 0, "disagree": 0, "too_close_to_tell": 2}, "on_each_pair's_order": {"agree": 0, "disagree": 0, "too_close_to_tell": 1}, "mean_difference": 0.0, "mean_absolute_difference_as_percent_of_the_mean_size": null, "mean_absolute_difference_in_changes_between_members_as_percent_of_their_mean_size": null}}}, {"quantity": "the gap between the cell's own filled and empty bands, at the undoped lattice, in eV"}, {"quantity": "the change in the gap between the host's band edges, at the undoped lattice, in eV", "methods_and_checks": ["Plane-wave PAW calculations in VASP 6.6.1 (our patched build) of ordered supercells with the undoped lattice, on r²SCAN's structures (with rVV10 in a layered host), with no spin–orbit coupling. Our own script unfolds their bands onto the host's. None of these functionals has the carriers' dynamical screening, which narrows a real doped crystal's gap, and only the hybrid has part of their exchange. The gap's narrowing by carriers missed our check: for Si in β-Ga₂O₃ and Zn in GaAs, HSE06 gave only about 12% of that inferred from measurements, and the meta-GGAs about 5%. For 11 isovalent dopants in tetrahedral hosts and In₂O₃, HSE06's change of gap, with the lattice free, always had the measured sign, and a median error of 0.02 eV, or 18% (15 to 34% in the meta-GGAs). It missed our check on the differences between one host's dopants. The array's shape matters. For 147 dopants in two shapes of cell, scaled to one concentration, r²SCAN's change of gap differed by a median of 0.012 eV (28% of it), and for one in ten by over 0.04 eV, or more than its own size. The edges are the host's own, at Γ and at Γ, and each is the mean of any states that the dopant splits, at one k-point of the cell. Its own states, a split-off one or another valley may lie further into the gap."], "members": [{"member": "1.56% of the Sb sites (2.3×10²⁰ cm⁻³)", "r²SCAN": -0.021, "TASK": -0.024, "LAK": -0.025}, {"member": "3.12% of the Sb sites (4.5×10²⁰ cm⁻³)", "HSE06": -0.043, "r²SCAN": -0.04, "TASK": -0.047, "LAK": -0.049}, {"member": "6.25% of the Sb sites (9.0×10²⁰ cm⁻³)", "HSE06": -0.084, "r²SCAN": -0.079, "TASK": -0.092, "LAK": -0.095}], "agreement": {"margin": 0.01, "all methods": {"on_each_member's_sign": {"agree": 3, "disagree": 0}, "on_each_pair's_order": {"agree": 3, "disagree": 0}}, "TASK against r²SCAN": {"on_each_member's_sign": {"agree": 3, "disagree": 0}, "on_each_pair's_order": {"agree": 3, "disagree": 0}, "mean_difference": -0.00767, "mean_absolute_difference_as_percent_of_the_mean_size": 16.4, "mean_absolute_difference_in_changes_between_members_as_percent_of_their_mean_size": 17.2}, "LAK against r²SCAN": {"on_each_member's_sign": {"agree": 3, "disagree": 0}, "on_each_pair's_order": {"agree": 3, "disagree": 0}, "mean_difference": -0.00967, "mean_absolute_difference_as_percent_of_the_mean_size": 20.7, "mean_absolute_difference_in_changes_between_members_as_percent_of_their_mean_size": 20.7}, "HSE06 against r²SCAN": {"on_each_member's_sign": {"agree": 2, "disagree": 0}, "on_each_pair's_order": {"agree": 1, "disagree": 0}, "mean_difference": -0.004, "mean_absolute_difference_as_percent_of_the_mean_size": 6.7, "mean_absolute_difference_in_changes_between_members_as_percent_of_their_mean_size": 5.1}}}, {"quantity": "the change in the gap once the lattice is free, in eV", "methods_and_checks": ["Plane-wave PAW calculations in VASP 6.6.1 (our patched build) of ordered supercells with the undoped lattice, on r²SCAN's structures (with rVV10 in a layered host), with no spin–orbit coupling. Our own script unfolds their bands onto the host's. None of these functionals has the carriers' dynamical screening, which narrows a real doped crystal's gap, and only the hybrid has part of their exchange. The gap's narrowing by carriers missed our check: for Si in β-Ga₂O₃ and Zn in GaAs, HSE06 gave only about 12% of that inferred from measurements, and the meta-GGAs about 5%. For 11 isovalent dopants in tetrahedral hosts and In₂O₃, HSE06's change of gap, with the lattice free, always had the measured sign, and a median error of 0.02 eV, or 18% (15 to 34% in the meta-GGAs). It missed our check on the differences between one host's dopants. The array's shape matters. For 147 dopants in two shapes of cell, scaled to one concentration, r²SCAN's change of gap differed by a median of 0.012 eV (28% of it), and for one in ten by over 0.04 eV, or more than its own size. The edges are the host's own, at Γ and at Γ, and each is the mean of any states that the dopant splits, at one k-point of the cell. Its own states, a split-off one or another valley may lie further into the gap. To that is added the undoped host's change of gap, in r²SCAN, under the strain that would free the doped cell."], "members": [{"member": "1.56% of the Sb sites (2.3×10²⁰ cm⁻³)", "r²SCAN": -0.029, "TASK": -0.033, "LAK": -0.034}, {"member": "3.12% of the Sb sites (4.5×10²⁰ cm⁻³)", "HSE06": -0.06, "r²SCAN": -0.058, "TASK": -0.064, "LAK": -0.066}, {"member": "6.25% of the Sb sites (9.0×10²⁰ cm⁻³)", "HSE06": -0.117, "r²SCAN": -0.113, "TASK": -0.125, "LAK": -0.129}], "agreement": {"margin": 0.01, "all methods": {"on_each_member's_sign": {"agree": 3, "disagree": 0}, "on_each_pair's_order": {"agree": 3, "disagree": 0}}, "TASK against r²SCAN": {"on_each_member's_sign": {"agree": 3, "disagree": 0}, "on_each_pair's_order": {"agree": 3, "disagree": 0}, "mean_difference": -0.00733, "mean_absolute_difference_as_percent_of_the_mean_size": 11.0, "mean_absolute_difference_in_changes_between_members_as_percent_of_their_mean_size": 9.5}, "LAK against r²SCAN": {"on_each_member's_sign": {"agree": 3, "disagree": 0}, "on_each_pair's_order": {"agree": 3, "disagree": 0}, "mean_difference": -0.00967, "mean_absolute_difference_as_percent_of_the_mean_size": 14.5, "mean_absolute_difference_in_changes_between_members_as_percent_of_their_mean_size": 13.1}, "HSE06 against r²SCAN": {"on_each_member's_sign": {"agree": 2, "disagree": 0}, "on_each_pair's_order": {"agree": 1, "disagree": 0}, "mean_difference": -0.003, "mean_absolute_difference_as_percent_of_the_mean_size": 3.5, "mean_absolute_difference_in_changes_between_members_as_percent_of_their_mean_size": 3.6}}}, {"quantity": "the lattice's mean linear strain over the dopants' density, in Å³", "methods_and_checks": ["r²SCAN in VASP 6.6.1 (our patched build): the stress of an ordered supercell, relaxed at the undoped lattice, over the host's stiffness. Against measured lattices, for 17 dopants in Si, Ge, diamond, GaAs, GaSb and two oxides, the median error in the strain over the dopants' density was 0.25 Å³, or 9%, with every sign right, which passed our check. In those oxides, Nb's in SrTiO₃ was 1% too large, and Sn's in In₂O₃ 37% too small. It has no layered host."], "members": [{"member": "1.56% of the Sb sites (2.3×10²⁰ cm⁻³)", "r²SCAN": 2.14}, {"member": "3.12% of the Sb sites (4.5×10²⁰ cm⁻³)", "r²SCAN": 2.1}, {"member": "6.25% of the Sb sites (9.0×10²⁰ cm⁻³)", "r²SCAN": 2.04}]}]}